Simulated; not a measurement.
{"formula": "Zr3Pd4Bi2Sb2", "space_group": "I-42m", "property": "Seebeck coefficient against doping and temperature", "of": {"carriers": "electrons"}, "method": {"name": "Boltzmann equation at a constant relaxation time, on HSE06's bands with spin–orbit coupling, as our own script fitted them to its levels and r²SCAN's", "program": "The DFT code and BoltzTraP2 26.3.1", "known_error": "In our tests on 16 doped crystals with gaps under 1 eV in r²SCAN, it missed 66 measured coefficients by 20 μV/K in the median, and nine in ten by under 70."}, "notes": ["BoltzTraP2 interpolated the bands from 194 k-points that symmetry leaves distinct, and misses further points near the edges by about 2 meV.", "In an intermetallic compound of a transition metal, HSE06 can make the gap far too wide.", "The undoped values hang on the gap, and the coefficient above all on the assumption that electrons and holes have the same relaxation time. At 300 K they hold only for a perfect crystal, since a real one's defects can outnumber so few carriers. At 300 K the coefficient can be tens of μV/K off, since the sums count no state over 18 kT from the Fermi level.", "Each mass is that of one parabolic band with as many electrons and the same conductivity or Seebeck coefficient. Those are of the electrons alone, and count the undoped crystal's own among them.", "The values without an axis are for grains of all orientations side by side.", "While one sign of carrier conducts, the coefficient depends on how the relaxation time changes with energy, and not on its length. The second set of values has scattering in proportion to the density of states, which in doped crystals missed measurements by more, nearly always falling short, and sometimes had the wrong sign.", "Doping only moves the Fermi level in the static crystal's bands, which is crude at 10²¹ per cm³. Phonon drag and polarons are left out, and whether the crystal can be so doped or so heated isn't calculated.", "The remaining notes are on the crystal's structure and ground state.", "Without spin–orbit coupling, the gap in r²SCAN of a compound of Pb, Bi or Po can be far wider than the real one, as it is in PbTe and Bi₂Te₃."], "caution": "Some of these results are doubtful; see the notes after them.", "structure": {"cell": {"a": 6.389, "c": 12.739}, "sites": [["Zr", "2a", 0, 0, 0], ["Zr", "4d", 0, 0.5, 0.25], ["Pd", "8i", 0.2383, 0.2383, 0.1331], ["Bi", "4c", 0, 0.5, 0], ["Sb", "4e", 0, 0, 0.2604]], "relaxed_in": "r²SCAN", "starting_structure": "a calculated one from the Open Quantum Materials Database"}, "values": {"net_doping_per_cm3": [1e+18, 1e+19, 1e+20, 1e+21], "seebeck_coefficient_microvolt_per_K": {"300 K": [-356, -170, -69, -53], "600 K": [-454, -289, -162, -95], "900 K": [-158, -358, -242, -128]}, "seebeck_coefficient_with_scattering_by_density_of_states_microvolt_per_K": {"300 K": [-302, -121, 16, -26], "600 K": [-383, -195, -31, -30], "900 K": [-277, -250, -87, -33]}, "seebeck_coefficient_by_axis_microvolt_per_K": {"a": {"300 K": [-353, -166, -52, -54], "600 K": [-432, -270, -136, -98], "900 K": [-89, -324, -219, -133]}, "c": {"300 K": [-377, -196, -125, -51], "600 K": [-553, -372, -230, -92], "900 K": [-426, -454, -290, -121]}}, "conductivity_over_relaxation_time_1e18_per_ohm_m_s": {"300 K": [0.088, 0.84, 5.6, 41], "600 K": [0.072, 0.67, 5.2, 39], "900 K": [0.24, 0.58, 4.7, 37]}, "conductivity_over_relaxation_time_by_axis_1e18_per_ohm_m_s": {"a": {"300 K": [0.12, 1.1, 6.5, 34], "600 K": [0.089, 0.81, 5.6, 34], "900 K": [0.28, 0.64, 4.8, 33]}, "c": {"300 K": [0.032, 0.32, 3.9, 54], "600 K": [0.038, 0.38, 4.4, 50], "900 K": [0.15, 0.46, 4.5, 45]}}, "undoped_seebeck_coefficient_microvolt_per_K": {"300 K": -283, "600 K": -104, "900 K": -77}, "undoped_seebeck_coefficient_with_scattering_by_density_of_states_microvolt_per_K": {"300 K": -885, "600 K": -421, "900 K": -259}, "undoped_seebeck_coefficient_by_axis_microvolt_per_K": {"a": {"300 K": -224, "600 K": -42, "900 K": -6}, "c": {"300 K": -912, "600 K": -540, "900 K": -383}}, "undoped_conductivity_over_relaxation_time_1e18_per_ohm_m_s": {"300 K": 2.7e-05, "600 K": 0.019, "900 K": 0.23}, "undoped_conductivity_over_relaxation_time_by_axis_1e18_per_ohm_m_s": {"a": {"300 K": 3.7e-05, "600 K": 0.025, "900 K": 0.27}, "c": {"300 K": 6.8e-06, "600 K": 0.007, "900 K": 0.13}}, "undoped_carriers_of_each_sign_per_cm3": {"300 K": 200000000000000.0, "600 K": 1.7e+17, "900 K": 2.5e+18}, "fermi_level_above_the_conduction_band_bottom_eV": {"300 K": [-0.04, 0.03, 0.17, 0.38], "600 K": [-0.15, -0.03, 0.13, 0.37], "900 K": [-0.22, -0.12, 0.08, 0.34]}, "conductivity_mass_in_electron_masses": {"300 K": [0.32, 0.33, 0.5, 0.69], "600 K": [0.41, 0.42, 0.54, 0.72], "900 K": [0.53, 0.53, 0.6, 0.76]}, "seebeck_mass_in_electron_masses": {"300 K": [0.34, 0.34, 0.51, 1.8], "600 K": [0.45, 0.47, 0.74, 1.7], "900 K": [0.75, 0.77, 0.99, 1.6]}, "highest_power_factor_over_relaxation_time_1e10_W_per_m_K2_s": {"300 K": 12, "600 K": 36, "900 K": 61}, "doping_at_that_power_factor_per_cm3": {"300 K": 8e+20, "600 K": 1e+21, "900 K": 1e+21}, "seebeck_coefficient_at_that_power_factor_microvolt_per_K": {"300 K": -60, "600 K": -97, "900 K": -128}, "with_a_coefficient_of_at_least_100_microvolt_per_K": {"highest_power_factor_over_relaxation_time_1e10_W_per_m_K2_s": {"300 K": 2.5, "600 K": 36}, "doping_at_that_power_factor_per_cm3": {"300 K": 1e+19, "600 K": 9e+20}, "seebeck_coefficient_at_that_power_factor_microvolt_per_K": {"300 K": -148, "600 K": -101}}, "gap_of_these_bands_eV": 0.58}, "ground_state": {"method": "r²SCAN", "program": "dft", "energy_above_hull_meV_per_atom": 0, "magnetic_order": "none"}, "notes_on_the_results": {"notes": ["The bands are r²SCAN's, corrected by a fit to HSE06's own levels at 35 k-points. Near the edges the fit misses a point that is left out of it by about 4 meV, on average.", "The bands have a gap of 0.58 eV, against a gap of 0.48 eV in r²SCAN with spin–orbit coupling.", "Within 0.3 eV of their bottom, the conduction bands have minima at the zone-boundary point k = (0, 0, 1) (one valley) and at the zone-boundary point k = (0, 0, 1) (one valley, 0.22 eV higher). Here k is in the reciprocal axes of the conventional cell. Valleys with a barrier of under 15 meV between them count as one.", "The undoped crystal's own electrons and holes change the coefficient by 10 μV/K or more up to 10¹⁸ per cm³ at 600 K and up to 10¹⁹ at 900 K, and the second set's often at heavier doping and lower temperature too. Those values hang on the gap, and on giving electrons and holes the same relaxation time.", "The highest power factor is sought among the dopings of 10¹⁷ to 10²¹ per cm³ that give the coefficient the carriers' own sign, and leave the Fermi level within 0.5 eV of the gap. At 900 K it is still rising at one of those limits. At 300 and 600 K its coefficient is under 100 μV/K in size, so the carriers' own conduction of heat would leave a poor thermoelectric."]}, "run_times": {"this_property": ["r²SCAN+SOC single point with band energies, 7 runs (11 atoms, 75 k-points): from 12 s (bands at 3 k-points) to 51 s (bands at 51 k-points) on 16 vCPUs, summing to 3.8 min.", "Gaussian-process model of a hybrid's correction to the bands, 3 runs: 1 to 2 s each on 4 vCPUs (AMD EPYC), summing to 5 s.", "HSE06+SOC single point with band energies, 3 runs (11 atoms, 16 k-points, light settings): from 3.0 min to 3.4 min (both of those: bands at 9 k-points) on 16 vCPUs (AMD EPYC), summing to 9.7 min.", "BoltzTraP2, band interpolation and Boltzmann transport (11 atoms, 18 bands, 194 irreducible k-points): 7 s on 4 vCPUs (AMD EPYC).", "BoltzTraP2, band interpolation and search for valleys (11 atoms, 18 bands, 194 irreducible k-points): 4 s on 4 vCPUs (AMD EPYC).", "Together these used 3.6 vCPU-hours."]}}